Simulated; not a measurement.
{"material": "amorphous Si₇₉B₁₃Mg₈ oxynitride with 59% N", "nominal_atomic_percent": {"B": 5.34, "Mg": 3.29, "N": 34.74, "O": 24.14, "Si": 32.48}, "how_its_cells_were_made": "The learned potential PET-MAD-S 1.6 cooled 6 melts of about 100 atoms (starting temperature 4000 to 4200 K) at 110 to 120 K/ps, with its pressure corrected to DFT's, to 45% of their starting temperature, and then to 300 K in a few ps. VASP, in r²SCAN+rVV10 without spin, then relaxed each glass's atoms and volume at 0 K. Springs kept the hot anions from pairing. So fast a quench leaves more disorder than a real glass has, and the composition may really crystallise or unmix.", "caution": "Some of these results are doubtful; see the notes after them.", "cell": "Number 4 of 6. One cell's values scatter about the glass's.", "atoms_in_the_cell": {"B": 6, "Mg": 3, "N": 34, "O": 25, "Si": 32}, "structure": {"method": "A learned potential's quench, last relaxed in r²SCAN+rVV10 by our DFT code.", "cubic_cell_side_angstrom": 10.718, "positions_angstrom": {"B": [[9.69, 5.56, 1.34], [7.52, 2.73, 5.04], [9.11, 8.14, 0.77], [4.53, 9.6, 8.32], [10.38, 4.91, 5.6], [7.56, 7.0, 1.19]], "Mg": [[8.85, 10.53, 9.71], [10.68, 2.8, 0.39], [9.24, 7.68, 5.86]], "N": [[0.0, 3.77, 4.74], [6.18, 2.77, 4.42], [3.36, 9.6, 2.53], [0.78, 10.3, 2.97], [8.99, 6.64, 0.96], [1.43, 2.62, 2.61], [9.84, 9.01, 0.04], [3.52, 9.64, 9.1], [0.49, 3.57, 9.21], [1.52, 5.51, 3.32], [1.6, 10.23, 6.02], [4.17, 0.71, 0.44], [9.58, 9.57, 5.06], [1.64, 10.27, 0.34], [8.18, 1.48, 5.43], [9.8, 1.73, 1.86], [1.88, 8.05, 4.49], [2.41, 4.36, 7.85], [5.43, 9.56, 7.33], [10.28, 4.45, 1.72], [4.21, 1.63, 3.0], [8.58, 2.63, 8.03], [0.35, 1.67, 7.06], [10.1, 4.53, 7.0], [2.29, 1.23, 8.78], [0.72, 9.49, 8.45], [7.76, 8.4, 1.41], [7.99, 10.53, 7.84], [4.11, 8.97, 5.08], [10.53, 6.28, 5.27], [2.98, 5.43, 1.09], [6.84, 9.81, 5.34], [1.64, 7.65, 9.98], [7.5, 7.63, 6.95]], "O": [[6.25, 2.04, 7.12], [10.12, 1.31, 9.7], [4.19, 7.51, 0.18], [4.3, 3.56, 6.25], [3.97, 6.81, 3.23], [8.07, 0.02, 3.04], [2.61, 7.92, 7.18], [4.96, 5.93, 7.11], [5.07, 3.68, 1.51], [4.88, 5.06, 10.0], [0.04, 1.17, 4.47], [3.64, 4.07, 3.51], [5.74, 10.15, 2.36], [6.16, 7.13, 9.14], [2.65, 5.73, 5.68], [4.56, 0.87, 5.64], [6.45, 6.31, 0.94], [0.61, 6.52, 8.0], [1.79, 7.85, 1.71], [7.73, 0.26, 0.7], [7.93, 3.9, 5.64], [3.08, 3.2, 10.31], [7.41, 5.12, 7.88], [7.04, 2.34, 2.08], [2.25, 2.31, 5.05]], "Si": [[4.03, 4.24, 0.39], [8.24, 1.33, 1.89], [1.3, 0.25, 7.62], [3.65, 4.97, 6.73], [1.41, 6.41, 4.76], [0.72, 4.9, 8.03], [5.57, 2.71, 2.78], [7.75, 1.36, 7.19], [7.11, 9.28, 7.04], [0.69, 9.16, 10.17], [4.31, 0.2, 1.97], [5.2, 10.09, 5.69], [2.22, 2.98, 8.96], [10.2, 2.31, 8.44], [0.66, 2.34, 5.5], [8.45, 4.11, 7.19], [3.45, 8.32, 3.65], [2.58, 8.84, 5.85], [2.91, 2.57, 3.55], [7.18, 9.88, 1.82], [1.82, 9.52, 1.86], [0.36, 1.24, 2.78], [5.4, 6.54, 10.42], [0.55, 4.13, 3.09], [3.04, 0.19, 10.1], [3.11, 5.47, 2.8], [8.23, 10.58, 4.79], [6.48, 6.46, 7.66], [5.26, 2.33, 5.85], [1.48, 7.87, 8.32], [2.63, 7.07, 0.5], [0.41, 10.14, 4.7]]}}, "density": {"method": "The volume that VASP's r²SCAN+rVV10 gave after the learned potential's quench.", "known_error": "It was 4% from the measured density (root mean square) in 45 oxide glasses and dense films.", "g_per_cm3": 2.58}, "thermal_conductivity": {"method": "Calculated by the harmonic theory of Allen and Feldman, in r²SCAN+rVV10 without spin, by our plane-wave PAW DFT code. That relaxed the cell's atoms again at its volume, to 0.003 eV/Å, and found its force constants by perturbation theory, at 500 eV and Γ. They were interpolated to 4×4×4 wavevectors, with the long-ranged forces of the Born charges. A mode's diffusivity sums its couplings to the others by the heat flux, and we gave that sum's delta function a Gaussian's standard deviation of 1.7 meV, which is four spacings of the lower half of the modes. The modes have Bose–Einstein statistics, and the structure is frozen at every temperature. Anharmonicity, the long free paths of sound waves, any electrons' heat and a film's interfaces are left out.", "known_error": "It usually reads low, and it failed its check on films. For about 55 bulk oxide glasses at room temperature, it gave a median 0.8 of the measured value, and 0.65 to 1.1 for eight in ten. About a quarter of those were measured as diffusivities, which we multiplied by our own heat capacities. For 19 oxide and nitride films the median was 0.8 too, but that range was 0.5 to 1.6, and it predicted the changes between one laboratory's films no better than assuming none. In–Zn and In–Ga–Zn oxides read 0.45 to 0.75, and no oxide of Hf or Zr could be checked. Other temperatures are nearly unchecked, and the cold values can be much lower still, as Si₃N₄'s was at 100 K.", "at_300_k_w_per_m_k": 1.06, "along_x_y_and_z_at_300_k_w_per_m_k": [1.09, 1.11, 0.972], "by_temperature_w_per_m_k": {"100 K": 0.429, "150 K": 0.661, "200 K": 0.833, "250 K": 0.961, "300 K": 1.06, "400 K": 1.19, "500 K": 1.27, "600 K": 1.32}}, "dielectric_response": {"method": "Perturbation theory in r²SCAN+rVV10 by our DFT code, on a shifted 2×2×2 mesh, with the ions' part from the harmonic modes at Γ. One soft mode can dominate that part in a cell.", "known_error": "These weren't themselves checked against measurements. In 356 oxide cells both constants were a median 2% above those of a method in VASP, whose static constant erred by about 25% against measured oxides. That one was 1.6 to 1.8 times too high for five of nine films with much La or Zr, and only 0.4 to 0.6 of the four highest measured constants, those of Nb₂O₅, SrTa₂O₆, LaLuO₃ and a bismuth borate.", "electronic_dielectric_constant": 3.13, "static_dielectric_constant": 6.2, "mean_born_charges_e": {"B": 1.97, "Mg": 2.08, "N": -2.19, "O": -1.87, "Si": 3.22}}, "notes_on_the_results": {"caution": ["In this cell, as last relaxed in r²SCAN+rVV10 by our DFT code, boron has only two neighbours within 2 Å at 2 of 6 sites. The learned potential's fast quench often leaves such atoms, which a real glass needn't have. In r²SCAN+rVV10, cells with them typically have a harmonic mode at 1,800 to 2,100 cm⁻¹, which cells without them lack."]}, "run_times": ["r²SCAN+rVV10 relaxation, perturbation theory with a field and Allen–Feldman sums in our DFT code (100 atoms): 348 s on 16 vCPUs (AMD EPYC)."]}